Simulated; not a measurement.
{"formula": "ZnMo2O7", "space_group": "P2_1", "property": "vacancy", "of": {"defect": "Zn vacancy", "charge": 0}, "method": {"name": "r²SCAN supercell, relaxed in a fixed cell", "program": "dft", "known_error": "In 25 pure metals the vacancy's energy was 0.3 eV from the measured one on average and up to 1.1 eV off, and five vacancies other than O's in compounds with a gap were 0.2 to 1.1 eV too low; no alloy or metallic compound was checked, and of magnetic compounds only two oxides, whose O vacancies were 0.3 and 0.9 eV too high."}, "notes": ["Only the neutral defect was calculated, though in a crystal with a gap a charged one may cost less.", "The remaining notes are on the crystal's structure and ground state.", "In a wide-gap oxide of Ti, V, Nb, Ta, Mo or W, the gap in r²SCAN is typically 0 to 15% below the measured edge of absorption, by our tests."], "caution": "Some of these results are doubtful; see the notes after them.", "structure": {"cell": {"a": 5.778, "b": 6.859, "c": 8.021, "beta": 109.59}, "sites": [["Zn", "2a", -0.1157, 0, 0.1164], ["Mo", "2a", 0.0175, 0.5234, 0.289], ["Mo", "2a", 0.5367, 0.4662, 0.714], ["O", "2a", 0.02, 0.4342, 0.0816], ["O", "2a", 0.1997, 0.0982, 0.2811], ["O", "2a", 0.1888, 0.8834, 0.6582], ["O", "2a", 0.1098, 0.2589, 0.7372], ["O", "2a", 0.304, 0.491, 0.4921], ["O", "2a", 0.3637, 0.7299, 0.2418], ["O", "2a", 0.4374, 0.5592, 0.8848]], "relaxed_in": "r²SCAN", "starting_structure": "a calculated one from the Materials Project"}, "values": {"formation_energy_with_its_atom_put_in_its_element_eV": null, "element_as": null, "change_of_net_moment_muB": null}, "ground_state": {"method": "r²SCAN", "program": "dft", "energy_above_hull_meV_per_atom": 70, "magnetic_order": "none"}, "notes_on_the_results": {"notes": ["Those differ slightly, which adds to the error of any difference between the runs, and can by itself fail a check.", "Another defect let the crystal relax to a form that is 5 meV per atom lower, so the crystal is unstable at 0 K, and these numbers are for the undistorted form.", "Its energy isn't settled. Of the 42 atoms over 5.0 Å away, it moves 3 by more than the 0.5 Å that is allowed. The largest such move is O's 0.63 Å, so the supercell may be too small for it, or the crystal unstable. In a supercell of 80 atoms that repeats every 10.7 Å, the calculation gave 5.28 eV for the vacancy, against hcp Zn (space group P6_3/mmc). A lone vacancy's energy in this crystal may be very different, so nothing here counts as a value. A learned potential (PET-OMat) gave DFT its first guess. Four further starting structures for DFT had a new bond between two of the vacancy's anions. One of those gave the lowest form.", "The remaining notes are on the crystal's structure and ground state.", "The crystal's relaxation moved far from the starting structure."]}, "run_times": {"this_property": ["The learned potential PET-OMat, relaxations of a supercell with a vacancy (79 atoms, 1 defect position): 3.6 min on 16 vCPUs (AMD EPYC).", "r²SCAN relaxation in a fixed cell, 11 runs (9 k-points): from 57 s (79 atoms, 7 steps) to 4.6 min (79 atoms, spin-polarised, 16 steps) on 16 vCPUs (AMD EPYC), summing to 25 min.", "r²SCAN single point, 19 runs (79 atoms): from 26 s (12 k-points) to 84 s (9 k-points, spin-polarised) on 16 vCPUs (AMD EPYC), summing to 16 min.", "r²SCAN single point, 2 runs (20 atoms): 17 s (36 k-points) and 22 s (48 k-points) on 4 vCPUs (AMD EPYC).", "r²SCAN single point (79 atoms, 9 k-points, spin-polarised): 3.1 min on 16 vCPUs (AMD EPYC).", "Together these used 13 vCPU-hours.", "Its runs, timed or not, include those on the perfect crystal, but not any shared ones behind its element's energy."]}}